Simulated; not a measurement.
{"formula": "Sr5In3", "space_group": "P6_3/mcm", "property": "magnetic ground state among collinear orders", "method": {"name": "r²SCAN", "program": "dft", "known_error": "On metals with no moment on V to Ni or in an f shell in our tests, it told rightly whether a magnet has a net moment or is an antiferromagnet in 4 of 7, gave moments to 7 of 18 that have no magnetic order, and made weak magnets' moments several times too large. Its competing phases and elements may have used any of our builds. Put on one zero, their energies agreed within 0.13 meV per atom in nine of ten, but about one magnetic run in fifty ended in another state."}, "notes": ["The moments are spins alone, and a site's is that within a sphere whose radius is about 0.4 of its atom's shortest bond."], "caution": "Some of these results are doubtful; see the notes after them.", "values": {"magnetic_order": "antiferromagnetic", "kind_of_order_is_decided_in_this_method": true, "net_moment_μB_per_formula_unit": 0.0, "site_moments_μB": {"In": [0.2, -0.2, 0.04, -0.04]}, "list_of_orders": [{"order": "the ground state's order (spins opposed in all of the In–In pairs at 4.13 Å)", "energy_meV_per_magnetic_atom": -11.0}, {"order": "no moments", "energy_meV_per_magnetic_atom": 0}]}, "structure": {"cell": {"a": 10.217, "c": 7.017}, "sites": [["Sr", "4d", "1/3", "2/3", 0], ["Sr", "6g", 0.2685, 0, 0.25], ["In", "6g", 0.6075, 0, 0.25]], "relaxed_in": "r²SCAN", "starting_structure": "a calculated one from the Alexandria database"}, "ground_state": {"method": "r²SCAN", "program": "dft", "energy_above_hull_meV_per_atom": 45}, "notes_on_the_results": {"notes": ["By their coarse meshes of k-points, the list's energies can be several meV off.", "Another structure of this formula, a measured one (COD 7222696) in space group I4/mcm, lies 34 meV per atom below the crystal.", "Spins are opposed in all of the In–In pairs at 4.14 Å and in none at 5.33 Å. The spins form (100) layers 1.9 to 6.9 Å apart, two up and two down. Only some starts reach its moments, and DFT often gives such a metal moments that the real one lacks, so this one's may not be real.", "This is the lowest state found from 11 collinear starts. The list's distances and energies, per magnetic atom, are from rougher runs with fewer k-points, on the structure relaxed from parallel spins. With the two compared states relaxed and with the full k-points, this state lies 13.2 meV per magnetic atom below the state without moments. The atoms that count as magnetic here are 2/3 of the In.", "In its magnetic order, a distortion strains the crystal by up to 0.2% and shifts atoms by up to 0.01 Å, which is averaged out in the structure that is given."]}}